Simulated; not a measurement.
{"formula": "CdS", "space_group": "P6_3mc", "property": "point defect", "of": {"defect": "S on Cd's site"}, "method": {"name": "r²SCAN+rVV10 supercell at one k-point, searched from several starting structures in PBEsol, corrected for its size, and set against HSE06's band edges, with the energies of the states that are stable or nearly so from a larger supercell of 96 atoms", "program": "VASP 6.6.1, with our DFT code for the band edges and the permittivity, and pydefect 0.10.1 for the correction", "known_error": "This sort of defect wasn't checked systematically, but donors' levels deeper than 0.1 eV were 0.4 eV from measured ones on average, and anion vacancies' 0.6 eV; formation energies were 0.5 eV off for Schottky and Frenkel pairs, nearly all in halides, and a like calculation of neutral oxygen vacancies was 0.8 eV off; those tests had no larger supercell."}, "notes": ["Charges from +4 to −2 were calculated, in a supercell of 48 atoms whose images lie 10.7 Å apart. There, at one mean-value k-point, away from Γ, VASP relaxed 25 defect structures with PBEsol, and then, with r²SCAN+rVV10, the best at each charge that the defect held. A relaxation stops, often at its first step in the second functional, once it is predicted to gain under 4 meV more in the first or 8 meV in the second, and that gain is counted. One that runs out of steps may have up to 50 meV left. The size correction (after Kumagai and Oba) uses a static permittivity of 8.5 to 9.1 by axis.", "The remaining notes are on the crystal's structure and ground state.", "The gap in r²SCAN+rVV10 is typically 20 to 30% too narrow, by our tests."], "caution": "Some of these results are doubtful; see the notes after them.", "values": {"host_band_gap_eV": 2.23, "stable_charges": [2, 1, 0, -1, -2], "transition_levels": [{"charges": "+2/+1", "above_valence_band_eV": 0.12, "below_conduction_band_eV": 2.11}, {"charges": "+1/0", "above_valence_band_eV": 0.68, "below_conduction_band_eV": 1.55}, {"charges": "0/-1", "above_valence_band_eV": 1.82, "below_conduction_band_eV": 0.41}, {"charges": "-1/-2", "above_valence_band_eV": 1.85, "below_conduction_band_eV": 0.37}], "formation_energy_with_fermi_level_at_valence_band_top_eV": {"+3": 1.58, "+2": 1.27, "+1": 1.38, "0": 2.06, "-1": 3.88, "-2": 5.74}, "formation_energy_with_fermi_level_in_mid_gap_eV": 2.06, "growth_for_these_energies": {"favours_the_defect": "most", "chemical_potentials_from_elements_at_0_K_eV": {"S": 0.0, "Cd": -1.57}, "in_equilibrium_with": ["elemental S"]}, "opposite_growth": {"chemical_potentials_from_elements_at_0_K_eV": {"S": -1.57, "Cd": 0.0}, "in_equilibrium_with": ["elemental Cd"], "adds_to_formation_energy_eV": 3.14}, "unpaired_electrons": {"+2": 0, "+1": 1, "0": 0, "-1": 1, "-2": 0}, "capture_of_a_carrier": {"charge_before": 1, "captures": "electron", "zero_phonon_line_eV": 1.55, "relaxation_energy_eV": 0.59, "mean_phonon_energy_meV": 19, "huang_rhys_factor": null, "classical_barrier_to_nonradiative_capture_eV": 0.39, "emission_peak_if_radiative_eV": 0.96, "emission_width_at_300_K_eV": 0.42}}, "structure": {"cell": {"a": 4.145, "c": 6.733}, "sites": [["Cd", "2b", "1/3", "2/3", 0], ["S", "2b", "1/3", "2/3", 0.377]], "relaxed_in": "r²SCAN+rVV10", "starting_structure": "a measured one from the Crystallography Open Database"}, "ground_state": {"method": "r²SCAN+rVV10", "program": "our DFT code", "energy_above_hull_meV_per_atom": 0, "magnetic_order": "none"}, "notes_on_the_results": {"notes": ["Aligned by the mean electrostatic potential, HSE06's valence-band top lies 0.37 eV below r²SCAN+rVV10's, and its conduction-band bottom 0.26 eV above r²SCAN+rVV10's, whose gap is 1.60 eV with the supercell's settings. Unless it is said below, a deep level stays put while those edges move, so its depth changes by that edge's shift.", "With r²SCAN+rVV10, VASP also relaxed the states that are stable or nearly so in a larger supercell, of 96 atoms whose images lie 13.5 Å apart, and corrected them likewise. That changed their energies by +0.07 eV at +2, 0.00 eV at +1, −0.02 eV at 0, +0.04 eV at −1 and +0.13 eV at −2. The results include those changes, while the structures, the relaxation that follows a capture and any other state's energy are the first cell's. Counting from the valence-band top, the first cell alone gave (+2/+1) at 0.18 eV; (+1/0) at 0.70 eV; (0/−1) at 1.75 eV; (−1/−2) at 1.77 eV.", "At a charge of +2, it has 3 S at 2.05 to 2.28 Å, where Cd had 4 S at 2.53 Å. At a charge of +1, with one unpaired electron and 76% of the atoms' spin on three S, it has 2 S at 2.11 Å, where Cd had 4 S at 2.53 Å, and lies 0.5 Å off the site. At a charge of 0, it has 3 S at 2.20 to 2.63 Å, where Cd had 4 S at 2.53 Å, and lies 0.9 Å off the site. At a charge of −1, with one unpaired electron and 73% of the atoms' spin on two S, it has 1 S at 2.02 Å, where Cd had 4 S at 2.53 Å, and lies 1.8 Å off the site. At a charge of −2, it has 1 S at 2.11 Å and 1 Cd at 2.48 Å, where Cd had 4 S at 2.53 Å, and lies 1.8 Å off the site, and one S atom has moved 1.0 Å away from the defect's site.", "At a charge of +1 the defect can capture an electron from the conduction-band bottom, which frees 1.55 eV. The atoms then move, by 11.8 amu^½ Å in mass-weighted distance, and give 0.59 eV to phonons, so the emission peaks at 0.96 eV. Of that relaxation, 0.12 eV is the correction for the cell's size, mostly for the ions' polarisation beyond it. The motion and its forces are only those within the cell. By the forces that set off that motion, the phonons' mean energy is 19 meV, and so the Huang–Rhys factor is 31. That makes the band 0.25 eV wide at half its height in the cold, and 0.42 eV at 300 K. The two states' parabolas cross 0.39 eV up, which is the classical barrier to capture without light. Any error in HSE06's gap passes into these energies. Stiff modes rule the phonons' mean energy, and far softer ones the atoms' motion, so that Huang–Rhys factor can't be trusted. In our tests in GaN, this method's emission peaks were 0.15 to 0.9 eV too low.", "That near the valence-band top, and at so high a charge, (+2/+1) may not lie in the gap at all, given the error of the correction for the cell's size.", "At a charge of +3, where it isn't stable, the last carriers may be the band's own, which only so small a cell holds near the defect. The size correction reaches 1.8 eV in the first supercell, so the energy at a charge of +3 is less sure. The level (+2/+1) lies inside r²SCAN's own valence band, and would leave the gap if it moved with that edge to HSE06's. The charge −1 is stable by only 0.02 eV, which is within this method's error, so it may not be stable at all. Places off the site weren't searched at a charge of +4, and so small an ion may lie lower at one. Only the nearest neighbours are listed, so longer bonds may be left out."]}, "run_times": {"this_property": ["Our DFT code, r²SCAN single point, 2 runs (4 atoms): 6 s (144 k-points) and 8 s (486 k-points) on 4 vCPUs (AMD EPYC).", "Our DFT code, r²SCAN single point with band energies, 3 runs (4 atoms): from 5 s (144 k-points, bands at 3 k-points) to 6 s (245 k-points, bands at 4 k-points) on 4 vCPUs (AMD EPYC), summing to 17 s.", "Our DFT code, HSE06 single point (4 atoms, 144 k-points): 10 s on 16 vCPUs (AMD EPYC).", "Our DFT code, r²SCAN DFPT Γ-point phonons, permittivity and Born charges with their ground state (4 atoms, 196 k-points, 600-point k-mesh for the density and further k-points of its own for the field's response): 61 s on 4 vCPUs (AMD EPYC).", "pydefect, finite-size charge corrections, 29 runs: 2 to 3 s each on 4 vCPUs (Intel Xeon), summing to 61 s.", "Its runs, timed or not, include those on the perfect crystal, and any on an element, but not those behind its hull of competing phases."]}}